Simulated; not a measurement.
{"formula": "CaMnTi(PO4)3", "space_group": "Cc", "property": "piezoelectric response", "method": {"name": "r²SCAN+U (U = 1.7 eV on Mn and 1.4 eV on Ti), from the Berry phases and stresses of strained cells, the Born charges and the vibrations at Γ, at 0 K", "program": "dft", "known_error": "In our tests of r²SCAN on three crystals like wurtzite, d₃₃ was 2 to 20% from the measured one, and a soft crystal's coefficients, or those whose electrons' and atoms' parts largely cancel, can be much further off; none of those tests was on a magnet."}, "notes": ["The coefficients are the independent ones of one domain, in Voigt's notation, with x along a and y in the plane of a and b. e is for a held strain, and d for a free crystal. Both change sign in the inverted crystal.", "The remaining notes are on the crystal's structure and ground state.", "In our tests on oxides, the gap in r²SCAN with a U missed measured ones by 0.5 eV on average, and was about as often too wide as too narrow.", "r²SCAN+U can choose the wrong magnetic order, or give one to a crystal that really has none.", "With a U, an order of the d orbitals can distort a crystal far more than it really does."], "structure": {"cell": {"a": 14.721, "b": 8.629, "c": 8.736, "beta": 123.98}, "sites": [["Ca", "4a", 0, 0.2443, 0], ["Mn", "4a", 0.1394, 0.2443, 0.4341], ["Ti", "4a", 0.3457, 0.2515, 0.0526], ["P", "4a", 0.0957, 0.3924, 0.7338], ["P", "4a", 0.2445, 0.0448, 0.2479], ["P", "4a", 0.3866, 0.3956, 0.7403], ["O", "4a", 0.0032, 0.3118, 0.7381], ["O", "4a", 0.083, 0.4335, 0.2304], ["O", "4a", 0.0902, 0.3471, 0.5607], ["O", "4a", 0.1673, 0.1537, 0.2646], ["O", "4a", 0.1719, 0.0385, 0.5678], ["O", "4a", 0.2027, 0.3343, 0.9118], ["O", "4a", 0.2834, 0.3355, 0.5692], ["O", "4a", 0.3079, 0.064, 0.917], ["O", "4a", 0.3319, 0.145, 0.2486], ["O", "4a", 0.3928, 0.3554, 0.9187], ["O", "4a", 0.393, 0.4255, 0.2392], ["O", "4a", 0.4836, 0.3268, 0.7438]], "relaxed_in": "r²SCAN+U (U = 1.7 eV on Mn and 1.4 eV on Ti)", "starting_structure": "a calculated one from the Materials Project"}, "values": {"largest_longitudinal_e_C_per_m2": null, "largest_longitudinal_d_pC_per_N": null, "largest_shear_d_pC_per_N": null, "size_of_hydrostatic_d_pC_per_N": null, "largest_longitudinal_g_mV_m_per_N": null, "largest_thickness_coupling_k2_percent": null, "largest_shear_thickness_coupling_k2_percent": null, "largest_clamped_film_e31f_C_per_m2": null, "largest_harvesting_figure_GPa": null, "e_C_per_m2": null, "d_pC_per_N": null}, "ground_state": {"method": "r²SCAN+U", "program": "dft", "energy_above_hull_meV_per_atom": 15, "magnetic_order": "ferromagnetic"}, "notes_on_the_results": {"notes": ["No reliable coefficients were found. With the atoms free, the lowest eigenvalue of the elastic constants, which counts a shear's constant twice, is −5.6 GPa. That rests on soft vibrations, a small error in which would change it greatly, so the calculation can't tell whether the crystal is mechanically stable. The lowest eigenvalue belongs to a strain in the proportions ε₄ = 1, ε₆ = 0.5, with x along a and y in the plane of a and b. What the strained cells gave in r²SCAN+U follows. Those numbers are for a cell that is held in this shape, and don't count as results. Elastic constants, with the atoms free and no field: C₁₁ = 221, C₁₂ = 90.6, C₁₃ = 88.1, C₂₂ = 205, C₂₃ = 91.1, C₃₃ = 202, C₄₄ = 8.1, C₅₅ = 45.5, C₆₆ = 50.6, C₁₅ = −9.8, C₂₅ = −0.6, C₃₅ = −3.3 and C₄₆ = −24.1 GPa. Piezoelectric stress coefficients, with x along a and y in the plane of a and b: e₁₁ = −0.02, e₁₂ = 0.02, e₁₃ = −0.04, e₁₅ = −0.09, e₂₄ = −0.11, e₂₆ = −0.06, e₃₁ = −0.23, e₃₂ = −0.11, e₃₃ = −0.18 and e₃₅ = −0.03 C/m².", "The remaining notes are on the crystal's structure and ground state.", "The crystal's relaxation began in space group R3c with 36 atoms in the primitive cell, and didn't keep that symmetry.", "The gap depends on the magnetic order: on the k-points of the final runs in r²SCAN+U, an order with opposed spins at +3.6 meV per Mn has a gap about 0.4 eV wider than the given order's."]}, "run_times": {"this_property": ["r²SCAN+U finite-difference Γ-point phonons with their ground state (36 atoms, 48 k-points, spin-polarised): 30 min on 16 vCPUs (AMD EPYC).", "r²SCAN+U single point with Berry-phase polarisation, 118 runs (36 atoms, spin-polarised): from 58 s (5×5×5 k-mesh) to 7.3 min (6×6×6 k-mesh) on 16 vCPUs, summing to 5.2 h.", "HSE06 single point (36 atoms, 24 k-points, spin-polarised): 8.9 min on 16 vCPUs (AMD EPYC).", "HSE06 DFPT permittivity and Born charges with their ground state (36 atoms, 24 k-points, further k-points of its own for the field's response, spin-polarised): 19 min on 32 vCPUs (Intel Xeon).", "Together these used 103 vCPU-hours."]}}